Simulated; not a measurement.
{"formula": "C6H9KO8", "space_group": "P2_1", "property": "orbital make-up of the electronic states", "method": {"name": "r²SCAN+rVV10, with Löwdin's projections of the states", "program": "our DFT code", "known_error": "In our tests on 61 crystals, our DFT code and VASP agreed within 0.05 eV on a centre and 1 point on a share nine times in ten, but another choice of orbitals often changes a share by 10 to 60% of itself, and typically moves a centre by 0.1 eV, or by 0.3 for an early metal's d and 0.7 for a metal's p."}, "notes": ["Our DFT code projects the states on free atoms' orbitals, made orthogonal by Löwdin's method, and our own script averages over energy, so counts and shares are approximate.", "A shell's centre is the mean energy of the middle 80% of its filled states, over all its element's atoms, and its marks are the means around their 10% and 90% points. Its count includes its share of the bonds, so a formally empty shell has one too.", "Energies are from the valence-band top, and states are counted down to −12 eV, or −17 for K 3p. A shell may have gaps between its marks, so its centre is a mean and needn't be a level. Weight in a distant band can pull a mark far out, and the centre too.", "The shares of the highest filled and the lowest empty state are means over any states that are degenerate with them. Those within 0.3 eV can differ, since a flatter band nearby can outweigh that state.", "The rest of the states lies in shells that aren't named, such as most elements' outer s, or in no orbital, as between the atoms. Most metals' empty p shells aren't projected on, so their neighbours' counts and shares take in part of that weight.", "The remaining notes are on the crystal's structure and ground state.", "The gap in r²SCAN+rVV10 is typically 20 to 30% too narrow, by our tests."], "caution": "Some of these results are doubtful; see the notes after them.", "structure": {"cell": {"a": 4.742, "b": 10.689, "c": 8.313, "beta": 90.95}, "sites": [["K", "2a", 0.1667, -0.0001, 0.2829], ["H", "2a", -0.014, 0.864, 0.8884], ["H", "2a", 0.0549, 0.2488, 0.5184], ["H", "2a", 0.1459, 1, 0.7241], ["H", "2a", 0.136, 0.1603, 0.9317], ["H", "2a", 0.253, 0.7782, 0.0785], ["H", "2a", 0.2708, 0.5968, 0.3298], ["H", "2a", 0.3808, 0.2446, 0.1315], ["H", "2a", 0.3547, 0.5201, 0.0418], ["H", "2a", 0.4216, 0.4152, 0.3943], ["C", "2a", 0.2797, 0.7689, 0.6368], ["C", "2a", 0.3041, 0.9586, 0.8053], ["C", "2a", 0.3777, 0.6505, 0.2369], ["C", "2a", 0.4024, 0.2344, 0.6794], ["C", "2a", 0.4806, 0.8665, 0.7063], ["C", "2a", 0.4793, 0.0622, 0.8827], ["O", "2a", 0.1177, 0.815, 0.5245], ["O", "2a", 0.1686, 0.894, 0.9321], ["O", "2a", 0.1679, 0.722, 0.1572], ["O", "2a", 0.2538, 0.1775, 0.5714], ["O", "2a", 0.2738, 0.6616, 0.6892], ["O", "2a", 0.3085, 0.1321, 0.9894], ["O", "2a", 0.3039, 0.3102, 0.2012], ["O", "2a", 0.3771, 0.3449, 0.7201]], "relaxed_in": "r²SCAN+rVV10", "starting_structure": "a measured one from the Crystallography Open Database"}, "values": {"filled_shells": {"K 3p": {"electrons_per_atom": 6.0, "centre_eV": -11.2, "lower_mark_eV": -11.3, "upper_mark_eV": -11.2}, "H 1s": {"electrons_per_atom": 0.5, "centre_eV": -5.98, "lower_mark_eV": -10.1, "upper_mark_eV": -2.0}, "C 2p": {"electrons_per_atom": 2.3, "centre_eV": -5.57, "lower_mark_eV": -9.3, "upper_mark_eV": -1.4}, "O 2p": {"electrons_per_atom": 4.7, "centre_eV": -3.44, "lower_mark_eV": -8.0, "upper_mark_eV": -0.5}}, "shares_within_0.3_eV_of_the_valence_band_top_percent": {"O 2p": 74, "C 2p": 21, "H 1s": 2, "the rest": 4}, "shares_within_0.3_eV_of_the_conduction_band_bottom_percent": {"C 2p": 45, "O 2p": 31, "H 1s": 11, "the rest": 13}, "shares_of_the_highest_filled_state_percent": {"O 2p": 73, "C 2p": 22, "H 1s": 1, "the rest": 3}, "shares_of_the_lowest_empty_state_percent": {"C 2p": 43, "O 2p": 30, "H 1s": 14, "the rest": 13}}, "ground_state": {"method": "r²SCAN+rVV10", "program": "our DFT code", "energy_above_hull_meV_per_atom": 153, "magnetic_order": "none"}, "notes_on_the_results": {"notes": ["What a shell has below the lowest energy that is counted, as in the 2s bands of N, O and F, is left out, so its count can be short. That limit may run through a band here, so the marks and centres of H 1s may depend on it.", "The highest energy at which K 3p holds most of the states is −11.12 eV, and the next band begins 0.85 eV above that."]}, "run_times": {"this_property": ["Our DFT code, r²SCAN+rVV10 single point with density of states (48 atoms, 54 k-points, 504-point k-mesh for the density of states): 2.9 min on 16 vCPUs (AMD EPYC)."]}}